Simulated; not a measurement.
{"formula": "Ti4VFe", "space_group": "C2/m", "property": "magnetic ground state among collinear orders", "method": {"name": "r²SCAN", "program": "dft", "known_error": "On metals of V to Ni other than oxides and halides in our tests, it told rightly whether a magnet has a net moment or is an antiferromagnet in 82 of 96, made strong magnets' net moments 14% too large on average, and gave moments to 13 of 22 that have no magnetic order. Its competing phases and elements may have used any of our builds. Put on one zero, their energies agreed within 0.13 meV per atom in nine of ten, but about one magnetic run in fifty ended in another state."}, "notes": ["The moments are spins alone, and a site's is that within a sphere whose radius is about 0.4 of its atom's shortest bond.", "A label such as Ti1 counts that element's sites, in the structure's order.", "r²SCAN puts the magnetic metals Cr, Fe and Co too low in energy beside many of their compounds, so one that has been made can seem unstable, most of all where that element is among its competing phases.", "Plain r²SCAN's moments in the antiferromagnetic metals that we tested were about right where the measured ones are large, but 1 to 2 μB too high where those are about 2 μB or less. Plain r²SCAN also gives moments, small or large, to many metals that have no magnetic order."], "caution": "Some of these results are doubtful; see the notes after them.", "structure": {"cell": {"a": 9.367, "b": 4.312, "c": 5.673, "beta": 126.95}, "sites": [["Ti", "4i", 0.316, 0, 0.6794], ["Ti", "4i", 0.3435, 0, 0.1954], ["V", "2a", 0, 0, 0], ["Fe", "2c", 0, 0, 0.5]], "relaxed_in": "r²SCAN", "starting_structure": "a guess, made by putting other elements into a known structure and scaling its cell"}, "values": {"magnetic_order": "antiferromagnetic", "kind_of_order_is_decided_in_this_method": true, "net_moment_μB_per_formula_unit": 0.0, "site_moments_μB": {"Ti1": [0.06, -0.06], "Ti2": [0.22, -0.22], "V": [1.5, -1.5], "Fe": [1.47, -1.47]}, "list_of_orders": [{"order": "the ground state's order (spins opposed in all of the Fe–V pairs at 2.84 Å, none at 4.31 Å and all of the V–V pairs at 5.14 Å)", "energy_meV_per_magnetic_atom": -8.1}, {"order": "Fe opposed to V (spins opposed in all of the Fe–V pairs at 2.84 Å, all at 4.31 Å and none of the V–V pairs at 5.14 Å)", "energy_meV_per_magnetic_atom": 0}, {"order": "spins opposed in all of the Fe–V pairs at 2.84 Å, half at 4.31 Å and half of the V–V pairs at 5.14 Å", "energy_meV_per_magnetic_atom": 4.6}]}, "ground_state": {"method": "r²SCAN", "program": "dft", "energy_above_hull_meV_per_atom": 77}, "notes_on_the_results": {"notes": ["By their coarse meshes of k-points, the list's energies can be several meV off.", "Spins are opposed in all of the Fe–V pairs at 2.84 Å. The spins form alternating (1 0 −1) layers, 2.8 Å apart.", "This is the lowest state found from 15 collinear starts. The list's distances and energies, per V or Fe atom, are from rougher runs with fewer k-points, on the structure relaxed from parallel spins. With the two compared states relaxed and with the full k-points, this state lies 10.2 meV per V or Fe atom below the state that parallel spins led to. Some spins of a parallel start turned over by themselves, so there is no relaxed parallel state to compare with. The list leaves out further states, from +18.2 up."]}}